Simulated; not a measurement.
{"formula": "SrPt3Al2", "space_group": "P6/mmm", "property": "surface energy and work function", "of": {"face": "(1 1 -2 1)", "terminations": ["Pt, with SrPt2Al2 at 1.15 Å beneath it as cut", "SrPt2Al2, with Pt at 1.15 Å beneath it as cut"]}, "method": {"name": "r²SCAN on a slab", "program": "dft", "known_error": "In our r²SCAN tests, work functions were 0.2 eV too low on average and up to 0.7 (37 faces of 16 crystals), and five elements' mean surface energies within 21% of measurement; compounds' are untested."}, "notes": ["The surface stress is rough: in our test on one face of a metal, it went from 0.8 to 1.9 N/m with the mesh and the thickness.", "The slab's two sides differ, so its energy and stress are their means, and any pair of numbers is in the order of the terminations.", "The slab is bare and stoichiometric. A learned potential (PET-OMat) chose its cut and starting positions, from which r²SCAN relaxed it, with its middle held. A reconstruction may have been missed, and no other thickness was tried.", "The values leave out spin–orbit coupling."], "structure": {"cell": {"a": 5.69, "c": 3.902}, "sites": [["Sr", "1a", 0, 0, 0], ["Pt", "3g", 0.5, 0, 0.5], ["Al", "2c", "1/3", "2/3", 0]], "relaxed_in": "r²SCAN", "starting_structure": "a measured one from the Crystallography Open Database", "slab": {"atoms": 30, "thickness_A": 11.5, "surface_cell": {"a": 6.9, "b": 6.9, "gamma": 91.2}}}, "values": {"mean_surface_energy_J_per_m2": 1.39, "work_function_eV": [4.12, 3.83], "mean_tensile_surface_stress_averaged_over_directions_N_per_m": 1.5, "outer_atoms_move_out_from_slab_middle_A": [{"Pt": -0.42}, {"Sr": 0.12, "Pt": -0.15, "Al": 0.09}]}, "ground_state": {"method": "r²SCAN", "program": "dft", "energy_above_hull_meV_per_atom": 0, "magnetic_order": "none"}, "notes_on_the_results": {"notes": ["The cut breaks 16.8 Sr–Pt (3.45 Å), 12.6 Pt–Al (2.55 Å), 8.4 Pt–Pt (2.85 Å), 8.4 Sr–Al (3.29 Å) and 2.1 Sr–Sr (3.90 Å) bonds per nm², for the two new faces together.", "Another cut of this face gives 1.38 J/m²."]}, "run_times": {"this_property": ["The learned potential PET-OMat, first guess at the structure, which DFT may not use (6 atoms): 11 s on 4 vCPUs (AMD EPYC).", "The learned potential PET-OMat, screening and relaxations of candidate slabs, 4 runs (at most 112 atoms): from 25 s (1 face) to 2.1 min (11 faces) on 16 vCPUs, summing to 3.5 min.", "r²SCAN relaxation in a fixed cell, 6 runs (cell with vacuum): from 21 s (18 atoms, 70 k-points, 5 steps) to 1.7 min (60 atoms, 18 k-points, 5 steps) on 16 vCPUs (AMD EPYC), summing to 6.2 min.", "r²SCAN single point, 9 runs: from 20 s (12 atoms, 896 k-points) to 2.6 min (48 atoms, 60 k-points, cell with vacuum) on 16 vCPUs (AMD EPYC), summing to 11 min.", "r²SCAN single point, 3 runs (6 atoms): from 13 s (1,700 k-points) to 45 s (1,960 k-points) on 4 vCPUs (AMD EPYC), summing to 97 s.", "Together these used 5.6 vCPU-hours.", "These runs were for 6 cuts of its faces together."]}}